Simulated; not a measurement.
{"formula": "BaZnSn2S6", "space_group": "C2/c", "property": "electric field gradients and quadrupole couplings", "method": {"name": "r²SCAN+rVV10", "program": "dft", "known_error": "In our tests on 74 crystals, 83 quadrupole couplings of various elements lay typically 10% from the measured ones, and within 25% four times in five, though small ones can be far off."}, "notes": ["The gradients are for atoms at rest. Vzz is the tensor's principal value of largest size. A coupling is the size of eQVzz/h, for the isotope's tabulated quadrupole moment Q (Stone, IAEA, INDC(NDS)-0833, 2021). A site's number counts its element's sites in the structure's order.", "Spin–orbit coupling is left out, which can move the gradients at and beside Sn. In our tests it moved some heavy elements' by next to nothing, and Bi's in Bi₂Se₃ by over half.", "The remaining notes are on the crystal's structure and ground state.", "The gap in r²SCAN+rVV10 is typically 20 to 30% too narrow, by our tests."], "caution": "Some of these results are doubtful; see the notes after them.", "structure": {"cell": {"a": 14.096, "b": 11.77, "c": 6.894, "beta": 116.11}, "sites": [["Ba", "4e", 0, 0.1933, 0.25], ["Zn", "4e", 0, 0.6435, 0.25], ["Sn", "8f", 0.233, 0.1022, 0.8917], ["S", "8f", 0.0981, 0.419, 0.1022], ["S", "8f", 0.1276, 0.0221, 0.0548], ["S", "8f", 0.1532, 0.2798, 0.7186]], "relaxed_in": "r²SCAN+rVV10", "starting_structure": "a calculated one from the Alexandria database"}, "values": {"sites": {"Ba": {"Vzz_1e21_V_per_m2": 6.71, "asymmetry": 0.03, "isotope": "137Ba", "quadrupole_coupling_size_MHz": 38.3, "highest_NQR_line_MHz": 19.1}, "Zn": {"Vzz_1e21_V_per_m2": -7.6, "asymmetry": 0.72, "Vzz_axis": "at 19° to its shortest bond (to S)", "isotope": "67Zn", "quadrupole_coupling_size_MHz": 22.4, "highest_NQR_line_MHz": 6.22}, "Sn": {"Vzz_1e21_V_per_m2": 15.7, "asymmetry": 0.94}, "S1": {"Vzz_1e21_V_per_m2": 15.0, "asymmetry": 0.48, "isotope": "33S", "quadrupole_coupling_size_MHz": 25.2, "highest_NQR_line_MHz": 13.1}, "S2": {"Vzz_1e21_V_per_m2": 12.7, "asymmetry": 0.96, "isotope": "33S", "quadrupole_coupling_size_MHz": 21.3, "highest_NQR_line_MHz": 12.2}, "S3": {"Vzz_1e21_V_per_m2": 10.0, "asymmetry": 0.34, "isotope": "33S", "quadrupole_coupling_size_MHz": 16.8, "highest_NQR_line_MHz": 8.58}}}, "ground_state": {"method": "r²SCAN+rVV10", "program": "dft", "energy_above_hull_meV_per_atom": 91, "magnetic_order": "none"}, "notes_on_the_results": {"notes": ["Where the asymmetry is near 1, Vzz's sign and axis say little."]}, "run_times": {"this_property": ["r²SCAN+rVV10 single point with electric field gradients (20 atoms, 90 k-points): 16 s on 16 vCPUs (AMD EPYC)."]}}